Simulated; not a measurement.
{"formula": "SrTmNpO6", "space_group": "P-31c", "property": "refractive index and optical absorption", "method": {"name": "r²SCAN by independent particles, moved to HSE06's gap, without excitons, local fields, phonons or spin–orbit coupling", "program": "our DFT code", "known_error": "We have no test with 4f electrons held in the core, and in our tests on 54 other crystals with direct gaps over 1.2 eV, it missed the refractive index measured below the gap by 3% on average."}, "notes": ["The onsets share the error of HSE06's gap. In our three tests on gaps that end in an empty f level, HSE06 without spin–orbit coupling lay 0 to 1.1 eV above the measured optical gap.", "The remaining notes are on the crystal's structure and ground state.", "Tm is calculated as trivalent, with its 4f electrons held in the core, so their moment and levels are left out. Its PAW file is pslibrary's, regenerated with an added f projector that was set by agreement with VASP.", "Tm's empty 4f level may really lie below the conduction band, and narrow the gap.", "Where empty 5f levels set the gap, that in r²SCAN can be far narrower than a hybrid functional's, and we haven't tested it against measurement.", "With spin–orbit coupling a gap in r²SCAN is usually too narrow, so it needn't be nearer the real one than the gap without.", "The ground state's values with spin–orbit coupling are our DFT code's without it, plus the changes that VASP finds in r²SCAN, since our DFT code can't add it with our PAW files that hold 4f electrons in the core."], "caution": "Some of these results are doubtful; see the notes after them.", "values": {"refractive_index_at_long_wavelengths": 1.99, "electronic_permittivity": 3.95, "refractive_index_at_589_nm": 2.05, "refractive_index_at_589_nm_by_polarisation": {"across c": 2.1, "along c": 1.94}, "birefringence_at_long_wavelengths": 0.147, "birefringence_at_589_nm": 0.163, "abbe_number": 20, "onset_of_direct_absorption_at_1_per_μm_eV": 3.3, "onset_above_band_gap_eV": 0.09, "onset_of_direct_absorption_at_10_per_μm_eV": 4.22, "direct_absorption_at_589_nm_per_μm": 0, "efficiency_of_an_ideal_solar_cell_0.5_μm_thick_by_direct_absorption_percent": 2.0}, "structure": {"cell": {"a": 5.733, "c": 10.077}, "sites": [["Sr", "2b", 0, 0, 0], ["Tm", "2c", "1/3", "2/3", 0.25], ["Np", "2d", "2/3", "1/3", 0.25], ["O", "12i", 0.0255, 0.3812, 0.6434]], "relaxed_in": "r²SCAN", "starting_structure": "a calculated one from the Alexandria database"}, "ground_state": {"method": "r²SCAN", "program": "our DFT code", "energy_above_hull_meV_per_atom": 93, "magnetic_order_without_4f_moments": "none"}, "notes_on_the_results": {"notes": ["Every transition is moved up by 1.68 eV, which makes the least direct gap 3.21 eV, as in HSE06. That is also its band gap.", "The transition across r²SCAN's least direct gap, at Γ, is forbidden or nearly so: its Kane energy 2|p|²/m is under 0.01 eV. The first transition at that point whose mean Kane energy is 1 eV or more lies 1.52 eV higher.", "The polarisations' onsets lie close together: their spread, from where one reaches 1 per μm to where all do, is 0.01 eV.", "Up to 10 eV, the mean ε₂, smoothed by 0.1 eV, has peaks of 0.33 at 3.4 eV, 4.2 at 4.8 eV, 6.3 at 7.5 eV and 5.3 at 8.8 eV.", "The shift exceeds the gap that it corrects, so the strength of the absorption near the edge is uncertain. With an empty 5f shell, the real absorption can begin far under HSE06's gap. UO₃'s begins about 1 eV under it (Wei et al., Chem. Sci. 16, 6744, 2025), and uranyl salts absorb from 2.5 eV (Skrodzki et al., Sci. Rep. 8, 11629, 2018), though our HSE06 gives UO₂F₂ a gap of 5.0 eV. If p, d or f levels of Np form a band edge, spin–orbit coupling mixes them, which can brighten a weak or forbidden transition, though not one that parity forbids. The 4f electrons of Tm are held in the core, so every transition from or to them is missing, and the real crystal can absorb light below these onsets. r²SCAN misplaces the f levels of Np, so the transitions from or to them are unreliable.", "Spin–orbit coupling, which is left out, narrows the least direct gap by an estimated 0.34 eV, and may move the onsets by as much. A solar cell's efficiency could be far from this one.", "The remaining notes are on the crystal's structure and ground state.", "The ground state's band edges weren't searched for again with spin–orbit coupling, so its gap with that may be too wide."]}, "run_times": {"this_property": ["Our DFT code, HSE06 single point with band energies (18 atoms, 48 k-points, bands at 3 k-points): 2.3 min on 16 vCPUs (Intel Xeon).", "Our DFT code, r²SCAN single point with independent-particle optics, 2 runs (18 atoms, 75 k-points): 41 s (1 k-point for the optics, 71 empty bands) and 10 min (104 empty bands, k·p interpolation between the k-points) on 4 vCPUs (Intel Xeon).", "Together these used 80 vCPU-minutes."]}}